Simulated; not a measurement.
{"material": "PbFI on WTe₂", "family": "stacked monolayers of unlike semiconductors", "design": {"first": "WTe2", "second": "PbFI"}, "what": "The band offsets of one monolayer on another. The barrier for an electron is the second sheet's conduction edge less the first's, and for a hole the first's valence edge less the second's. Where a sheet's two faces are of different elements, the one named last faces the other sheet. A polar sheet's free structure may be given either way up. No sheet's stability was tested. Structures are Cartesian, in Å.", "method": "The programs are VASP 6.6.1 (our patched build r9) and our DFT code, both without spin polarisation. Each free sheet is relaxed in r²SCAN+rVV10 in VASP, within its structure type, after a rough relaxation in PBEsol. Its band edges against the vacuum are from HSE06 in VASP, plus a shift by spin–orbit coupling. Its r²SCAN edges, which are given for comparison, are also VASP's, without the coupling. For WTe₂, the spin–orbit shift is from r²SCAN in VASP. For PbFI, the spin–orbit shift is the difference between HSE06's bands with and without the coupling, in our DFT code. That sheet's bands are then interpolated onto a finer k-mesh, with the help of r²SCAN's bands with the coupling, also from our DFT code. A slightly strained common cell gives the spacing, the binding and the dipole that joining makes, which is added to the offsets. The stack is relaxed in r²SCAN+rVV10 in VASP, with no dipole correction, and then in our DFT code, with a dipole correction, to forces of 0.03 eV/Å. Its binding and dipole are from single points in r²SCAN+rVV10 in our DFT code, with a dipole correction and without spin–orbit coupling. The common cell stands for a twisted or incommensurate stack, on which the spacing and binding depend. The sheets' mixing of states and screening of each other are left out, as are excitons, and an alloy is one ordered cell. The check against measurements used only VASP, with spin–orbit shifts from r²SCAN, so the steps in our DFT code are untested against measurement.", "check_against_measurements": {"summary": "No barrier for electrons was scored against a measurement in this family. Five between dichalcogenides of Mo, W or Pt were missed by 0.07 eV on average (Baranowski 2017, Li 2021, Catanzaro 2023, Zhao 2024, Zhang 2025). The one that was found for another sheet, from MoS₂ into BN, is converted from two measurements for holes that disagree (Xing 2020, Huberich 2026), and the calculation is 1.3 eV under their mean. The barrier for holes failed its check, mostly through doubtful measurements that it missed by up to 2.8 eV, as from WSe₂ into SnS₂ (Zribi 2019). It was 0.4 to 0.5 eV too small into BN from three dichalcogenides (Ulstrup 2019, Sushko 2020, Magorrian 2022), and 0.4 too large from MoSe₂ into PbI₂ (Xiao 2020). From WS₂ into GaS it is 0.97 eV, against 0.58 for stoichiometric GaS and 0.92 for a sulphur-poor film (Lu 2021). The least change below is a guess from those misses. No binding energy was checked.", "properties": {"barrier for electrons": {"bar": "unchecked", "least_change_taken_as_resolved": "0.6 eV"}}, "failed": {"barrier for holes": "an error in a change of 1.12 eV, against a bar of 0.35 and 1.07 for predicting no change, mostly through three doubtful measurements among nine"}}, "warnings": ["This is the prismatic form of WTe₂. The monolayer that is grown has the distorted 1T′ structure instead, with a far smaller gap (Tang et al., arXiv:1703.03151)."], "first": {"name": "WTe2", "formula": "WTe2", "structure_type": "trigonal prisms, like MoS₂", "edges_against_the_facing_vacuum_eV": {"r2SCAN": {"valence": -4.834, "conduction": -3.668}, "HSE06": {"valence": -4.999, "conduction": -3.532}, "HSE06_with_spin_orbit_shift": {"valence": -4.718, "conduction": -3.578}}, "edges_in_this_cell's_zone": ["K", "K"], "gap_eV": 1.139, "least_direct_gap_eV": 1.139, "vacuum_rise_from_far_to_facing_side_eV": -0.0, "before_relaxing": {"symbols": ["Te", "W", "Te"], "cell": [[3.6025, 0.0, 0.0], [-1.80125, 3.119857, 0.0], [0.0, 0.0, 17.598054]], "positions": [[-0.0, 2.079904, 7.0], [0.0, 0.0, 8.799027], [-0.0, 2.079904, 10.598054]]}, "relaxed": {"symbols": ["Te", "W", "Te"], "cell": [[3.541878, 0.0, 0.0], [-1.770939, 3.067357, 0.0], [0.0, 0.0, 17.598324]], "positions": [[-0.0, 2.044904, 7.0], [-0.0, 0.0, 8.799162], [-0.0, 2.044904, 10.598324]]}}, "second": {"name": "PbFI", "formula": "PbIF", "structure_type": "square, like PbFCl", "edges_against_the_facing_vacuum_eV": {"r2SCAN": {"valence": -6.856, "conduction": -4.096}, "HSE06": {"valence": -7.173, "conduction": -3.957}, "HSE06_with_spin_orbit_shift": {"valence": -6.851, "conduction": -4.159}}, "edges_in_this_cell's_zone": ["0.31 Å⁻¹ from Γ", "Γ"], "gap_eV": 2.692, "least_direct_gap_eV": 3.078, "vacuum_rise_from_far_to_facing_side_eV": 0.0, "before_relaxing": {"symbols": ["I", "Pb", "F", "F", "Pb", "I"], "cell": [[3.944, 0.0, 0.0], [0.0, 3.944, 0.0], [0.0, 0.0, 20.2392]], "positions": [[0.0, 1.972, 7.0], [1.972, 0.0, 8.89], [0.0, 0.0, 10.1196], [1.972, 1.972, 10.1196], [0.0, 1.972, 11.3492], [1.972, 0.0, 13.2392]]}, "relaxed": {"symbols": ["I", "Pb", "F", "F", "Pb", "I"], "cell": [[4.173174, 0.0, 0.0], [0.0, 4.173174, 0.0], [0.0, 0.0, 20.123695]], "positions": [[0.0, 2.086587, 7.0], [2.086587, 0.0, 8.608933], [0.0, 0.0, 10.061847], [2.086587, 2.086587, 10.061847], [0.0, 2.086587, 11.514761], [2.086587, 0.0, 13.123695]]}}, "alignment": "type II, with electrons in PbFI and holes in WTe₂, 0.51 eV apart", "barriers_from_first_into_second_eV": {"electron": -0.629, "hole": 2.182}, "stack": {"principal_strains": [[-0.0007, -0.0094], [0.0097, 0.0007]], "spacing_A": 3.816, "rigid_binding_meV_per_A2": 12.71, "rise_of_second_sheet_by_the_dipole_eV": -0.049, "before_relaxing": {"symbols": ["Te", "W", "Te", "Te", "W", "Te", "Te", "W", "Te", "Te", "W", "Te", "Te", "W", "Te", "Te", "W", "Te", "Te", "W", "Te", "Te", "W", "Te", "Te", "W", "Te", "Te", "W", "Te", "Te", "W", "Te", "Te", "W", "Te", "Te", "W", "Te", "Te", "W", "Te", "Te", "W", "Te", "Te", "W", "Te", "Te", "W", "Te", "Te", "W", "Te", "I", "Pb", "F", "F", "Pb", "I", "I", "Pb", "F", "F", "Pb", "I", "I", "Pb", "F", "F", "Pb", "I", "I", "Pb", "F", "F", "Pb", "I", "I", "Pb", "F", "F", "Pb", "I", "I", "Pb", "F", "F", "Pb", "I", "I", "Pb", "F", "F", "Pb", "I", "I", "Pb", "F", "F", "Pb", "I", "I", "Pb", "F", "F", "Pb", "I", "I", "Pb", "F", "F", "Pb", "I", "I", "Pb", "F", "F", "Pb", "I"], "cell": [[9.351235, 0.0, 0.0], [3.874645, 20.699944, 0.0], [0.0, 0.0, 27.349019]], "positions": [[10.573806, 17.633286, 7.0], [9.893544, 19.549947, 8.799162], [10.573806, 17.633286, 10.598324], [7.24147, 16.483289, 7.0], [6.561207, 18.39995, 8.799162], [7.24147, 16.483289, 10.598324], [9.928032, 14.183295, 7.0], [9.24777, 16.099956, 8.799162], [9.928032, 14.183295, 10.598324], [3.909133, 15.333292, 7.0], [3.228871, 17.249953, 8.799162], [3.909133, 15.333292, 10.598324], [6.595696, 13.033298, 7.0], [5.915433, 14.949959, 8.799162], [6.595696, 13.033298, 10.598324], [9.282258, 10.733305, 7.0], [8.601996, 12.649965, 8.799162], [9.282258, 10.733305, 10.598324], [3.263359, 11.883302, 7.0], [2.583097, 13.799962, 8.799162], [3.263359, 11.883302, 10.598324], [5.949922, 9.583308, 7.0], [5.269659, 11.499969, 8.799162], [5.949922, 9.583308, 10.598324], [8.636484, 7.283314, 7.0], [7.956221, 9.199975, 8.799162], [8.636484, 7.283314, 10.598324], [2.617585, 8.433311, 7.0], [1.937323, 10.349972, 8.799162], [2.617585, 8.433311, 10.598324], [5.304147, 6.133317, 7.0], [4.623885, 8.049978, 8.799162], [5.304147, 6.133317, 10.598324], [7.99071, 3.833323, 7.0], [7.310447, 5.749984, 8.799162], [7.99071, 3.833323, 10.598324], [1.971811, 4.98332, 7.0], [1.291548, 6.899981, 8.799162], [1.971811, 4.98332, 10.598324], [4.658373, 2.683327, 7.0], [3.978111, 4.599987, 8.799162], [4.658373, 2.683327, 10.598324], [7.344936, 0.383333, 7.0], [6.664673, 2.299994, 8.799162], [7.344936, 0.383333, 10.598324], [1.326037, 1.53333, 7.0], [0.645774, 3.449991, 8.799162], [1.326037, 1.53333, 10.598324], [7.887244, 19.93328, 7.0], [3.332337, 1.149997, 8.799162], [7.887244, 19.93328, 10.598324], [4.554908, 18.783283, 7.0], [0.0, 0.0, 8.799162], [4.554908, 18.783283, 10.598324], [10.706119, 17.106317, 20.349019], [7.906846, 18.047224, 18.740086], [9.783191, 18.98813, 17.287172], [8.829774, 16.165411, 17.287172], [10.706119, 17.106317, 15.834258], [7.906846, 18.047224, 14.225324], [3.200739, 13.342691, 20.349019], [9.752702, 14.283598, 18.740086], [11.629047, 15.224504, 17.287172], [10.67563, 12.401785, 17.287172], [3.200739, 13.342691, 15.834258], [9.752702, 14.283598, 14.225324], [6.953429, 15.224504, 20.349019], [4.154156, 16.165411, 18.740086], [6.030501, 17.106317, 17.287172], [5.077084, 14.283598, 17.287172], [6.953429, 15.224504, 15.834258], [4.154156, 16.165411, 14.225324], [8.799285, 11.460878, 20.349019], [6.000012, 12.401785, 18.740086], [7.876357, 13.342691, 17.287172], [6.92294, 10.519972, 17.287172], [8.799285, 11.460878, 15.834258], [6.000012, 12.401785, 14.225324], [10.645141, 7.697252, 20.349019], [7.845868, 8.638159, 18.740086], [9.722213, 9.579065, 17.287172], [8.768796, 6.756346, 17.287172], [10.645141, 7.697252, 15.834258], [7.845868, 8.638159, 14.225324], [5.046595, 9.579065, 20.349019], [2.247323, 10.519972, 18.740086], [4.123667, 11.460878, 17.287172], [3.170251, 8.638159, 17.287172], [5.046595, 9.579065, 15.834258], [2.247323, 10.519972, 14.225324], [6.892451, 5.815439, 20.349019], [4.093179, 6.756346, 18.740086], [5.969523, 7.697252, 17.287172], [5.016107, 4.874533, 17.287172], [6.892451, 5.815439, 15.834258], [4.093179, 6.756346, 14.225324], [8.738307, 2.051813, 20.349019], [5.939035, 2.99272, 18.740086], [7.815379, 3.933626, 17.287172], [6.861963, 1.110907, 17.287172], [8.738307, 2.051813, 15.834258], [5.939035, 2.99272, 14.225324], [3.139762, 3.933626, 20.349019], [9.691724, 4.874533, 18.740086], [2.216834, 5.815439, 17.287172], [1.263417, 2.99272, 17.287172], [3.139762, 3.933626, 15.834258], [9.691724, 4.874533, 14.225324], [4.985618, 0.17, 20.349019], [2.186345, 1.110907, 18.740086], [4.06269, 2.051813, 17.287172], [6.983918, 19.929037, 17.287172], [4.985618, 0.17, 15.834258], [2.186345, 1.110907, 14.225324], [5.107573, 18.98813, 20.349019], [11.659536, 19.929037, 18.740086], [0.31, 0.17, 17.287172], [12.582464, 18.047224, 17.287172], [5.107573, 18.98813, 15.834258], [11.659536, 19.929037, 14.225324]]}, "relaxed": {"symbols": ["Te", "W", "Te", "Te", "W", "Te", "Te", "W", "Te", "Te", "W", "Te", "Te", "W", "Te", "Te", "W", "Te", "Te", "W", "Te", "Te", "W", "Te", "Te", "W", "Te", "Te", "W", "Te", "Te", "W", "Te", "Te", "W", "Te", "Te", "W", "Te", "Te", "W", "Te", "Te", "W", "Te", "Te", "W", "Te", "Te", "W", "Te", "Te", "W", "Te", "I", "Pb", "F", "F", "Pb", "I", "I", "Pb", "F", "F", "Pb", "I", "I", "Pb", "F", "F", "Pb", "I", "I", "Pb", "F", "F", "Pb", "I", "I", "Pb", "F", "F", "Pb", "I", "I", "Pb", "F", "F", "Pb", "I", "I", "Pb", "F", "F", "Pb", "I", "I", "Pb", "F", "F", "Pb", "I", "I", "Pb", "F", "F", "Pb", "I", "I", "Pb", "F", "F", "Pb", "I", "I", "Pb", "F", "F", "Pb", "I"], "cell": [[9.351235, 0.0, 0.0], [3.874645, 20.699944, 0.0], [0.0, 0.0, 27.585841]], "positions": [[10.573169, 17.642096, 7.058584], [9.88276, 19.547923, 8.871114], [10.569662, 17.628018, 10.67746], [7.240028, 16.495129, 7.050258], [6.553106, 18.399526, 8.871033], [7.236858, 16.47233, 10.66378], [9.923714, 14.186801, 7.042814], [9.240953, 16.105766, 8.853341], [9.933827, 14.181068, 10.633355], [3.905613, 15.3429, 7.043931], [3.220914, 17.252546, 8.864315], [3.907636, 15.321048, 10.643241], [6.593326, 13.028102, 7.045305], [5.912217, 14.952275, 8.841914], [6.604435, 13.044082, 10.644962], [9.285371, 10.720306, 7.061339], [8.599834, 12.643333, 8.845709], [9.28017, 10.743712, 10.680088], [3.264554, 11.870189, 7.051413], [2.582503, 13.794158, 8.837548], [3.267718, 11.897089, 10.666217], [5.953483, 9.577896, 7.069335], [5.26576, 11.498897, 8.86101], [5.945392, 9.590895, 10.684261], [8.639009, 7.288201, 7.06775], [7.952551, 9.200393, 8.878428], [8.639297, 7.275465, 10.672735], [2.621074, 8.434894, 7.071177], [1.933591, 10.351418, 8.873538], [2.615032, 8.434195, 10.681385], [5.304872, 6.13982, 7.062565], [4.621445, 8.050558, 8.876288], [5.312382, 6.125241, 10.666291], [7.985991, 3.835561, 7.051705], [7.309757, 5.745506, 8.861467], [7.986331, 3.831955, 10.669281], [1.97011, 4.989065, 7.05616], [10.642299, 6.898531, 8.869245], [1.977711, 4.980633, 10.66811], [4.649832, 2.683384, 7.053708], [3.972303, 4.599499, 8.858095], [4.645085, 2.683486, 10.662328], [7.33619, 0.382921, 7.063606], [6.652482, 2.30663, 8.858672], [7.334074, 0.395701, 10.66459], [1.315657, 1.533705, 7.05961], [9.986093, 3.457118, 8.858242], [1.311648, 1.54107, 10.65767], [7.882592, 19.93205, 7.064503], [3.320397, 1.149269, 8.860738], [7.880073, 19.940385, 10.676457], [4.553615, 18.785583, 7.063632], [-0.011958, -0.003519, 8.865831], [4.550466, 18.782848, 10.681026], [10.711824, 17.106209, 20.537806], [7.914878, 18.051636, 18.955741], [9.792935, 18.985545, 17.512769], [8.825213, 16.169654, 17.516905], [10.712581, 17.113272, 16.083226], [7.92105, 18.044595, 14.479081], [3.196765, 13.336308, 20.533356], [9.751619, 14.280109, 18.946439], [11.633615, 15.226139, 17.519998], [10.671078, 12.392559, 17.506963], [3.200594, 13.338532, 16.082933], [9.740676, 14.288228, 14.532825], [6.955824, 15.218389, 20.537286], [4.154547, 16.164651, 18.954206], [6.040873, 17.107823, 17.518306], [5.070397, 14.280696, 17.513318], [6.955776, 15.232576, 16.088427], [4.160832, 16.181543, 14.509704], [8.793721, 11.45328, 20.527802], [5.999208, 12.396444, 18.943985], [7.86812, 13.338672, 17.514641], [6.912524, 10.513386, 17.49802], [8.795979, 11.453615, 16.06818], [5.973921, 12.391448, 14.502187], [10.642587, 7.689084, 20.517399], [7.840167, 8.630238, 18.927994], [9.716354, 9.57856, 17.493346], [8.760236, 6.753807, 17.48146], [10.646227, 7.702489, 16.043006], [7.831285, 8.655054, 14.458315], [5.043065, 9.568331, 20.522396], [2.242647, 10.511601, 18.939396], [4.111962, 11.456215, 17.503364], [3.154949, 8.635827, 17.488598], [5.042327, 9.580917, 16.052685], [2.228674, 10.521176, 14.46234], [6.892677, 5.814012, 20.513695], [4.092845, 6.754176, 18.919998], [5.96705, 7.696568, 17.485219], [5.020252, 4.874434, 17.479129], [6.898474, 5.816367, 16.042834], [4.071537, 6.765975, 14.461977], [8.749479, 2.06056, 20.519201], [5.946078, 2.995906, 18.924459], [7.823397, 3.934628, 17.478798], [6.88675, 1.115784, 17.494586], [8.741044, 2.049348, 16.055399], [5.972109, 2.988101, 14.469048], [3.146213, 3.937494, 20.513296], [9.696362, 4.876779, 18.920415], [2.216762, 5.812859, 17.478661], [1.278249, 2.997794, 17.483911], [3.144356, 3.933465, 16.048946], [9.687415, 4.87421, 14.456745], [4.996623, 0.182219, 20.52742], [2.19682, 1.115858, 18.930765], [4.076791, 2.056026, 17.489424], [7.009667, 19.929636, 17.506405], [4.991691, 0.161122, 16.063613], [2.232496, 1.095521, 14.489345], [5.115949, 18.997318, 20.534224], [11.672394, 19.936156, 18.944132], [0.321873, 0.169999, 17.502849], [12.593568, 18.049649, 17.514545], [5.116349, 18.982177, 16.073472], [11.688117, 19.906364, 14.484022]]}}, "run_times": ["HSE06 bands of a free sheet in our DFT code, on 12×12 k-points (6 atoms): 50 s on 16 vCPUs (AMD EPYC).", "HSE06 bands of a free sheet with spin–orbit coupling in our DFT code, on 12×12 k-points (6 atoms): 5,433 s on 16 vCPUs (Intel Xeon).", "r²SCAN bands of a free sheet with spin–orbit coupling in our DFT code, on 24×24 k-points (6 atoms): 59 s on 16 vCPUs (Intel Xeon).", "relaxation in r²SCAN+rVV10, in our DFT code (120 atoms): 166 s on 16 vCPUs (AMD EPYC).", "single point in r²SCAN+rVV10, in our DFT code, 3 runs (54 to 120 atoms): 40 to 127 s each on 16 vCPUs (AMD EPYC, Intel Xeon)."]}